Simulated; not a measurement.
{"formula": "TiPt4Zn2Ga", "space_group": "P4/mmm", "property": "Bader charges", "method": {"name": "r²SCAN, with Bader's analysis of the density", "program": "our DFT code", "known_error": "In our tests on over 100 crystals, our DFT code's and VASP's mean charges of an element differed by 0.01 e in the median, and by about 0.3 e at most, in perchlorates, where our DFT code's match a calculation with all the electrons."}, "notes": ["Sites are numbered by element in the order of the structure's list, and are given only where an element's atoms differ by 0.05 e or more.", "A Bader charge is not an oxidation state: in a salt it's usually smaller, and in an alloy it also counts how the atoms share the space.", "Our own script averages the atoms' charges, and gives any maximum of the density on a bond between two like atoms of a non-metal or metalloid to those atoms.", "Electrons between the atoms, as in an electride, count as an atom's unless the density has a maximum there.", "The values leave out spin–orbit coupling."], "structure": {"cell": {"a": 4.561, "c": 5.649}, "sites": [["Ti", "1a", 0, 0, 0], ["Pt", "4i", 0, 0.5, 0.2535], ["Zn", "1b", 0, 0, 0.5], ["Zn", "1c", 0.5, 0.5, 0], ["Ga", "1d", 0.5, 0.5, 0.5]], "relaxed_in": "r²SCAN", "starting_structure": "a calculated one from the Open Quantum Materials Database"}, "values": {"mean_charges_e": {"Ti": 1.63, "Pt": -0.92, "Zn": 0.59, "Ga": 0.86}, "charges_of_unlike_sites_e": {"Zn1": 0.53, "Zn2": 0.65}, "mean_basin_volumes_Å3": {"Ti": 8.9, "Pt": 19.2, "Zn": 10.5, "Ga": 10.7}}, "ground_state": {"method": "r²SCAN", "program": "our DFT code", "energy_above_hull_meV_per_atom": 61, "magnetic_order": "none"}, "run_times": {"this_property": ["Our DFT code, r²SCAN single point with Bader charges (8 atoms, 768 k-points): 29 s on 4 vCPUs (AMD EPYC)."]}}